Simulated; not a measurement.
{"formula": "GaSb0.978N0.022", "space_group": "F-43m", "property": "random alloy", "of": {"alloy": "GaSb1-xNx", "x": 0.022}, "method": {"name": "r²SCAN+rVV10 on a special quasirandom cell of 90 atoms, at 0 K and without the entropy of mixing; the gap is HSE06's without spin–orbit coupling, self-consistent on one k-point, plus what a dense mesh adds in the end members, and with degenerate band edges averaged", "program": "The DFT code, and icet 4.0 for the arrangement", "known_error": "In our tests on 14 alloys of tetrahedral semiconductors, the gap (with spin–orbit coupling, where that was calculated) was on average 0.2 eV narrower than the measured one (mostly at low temperature)."}, "notes": ["In our tests two codes' mixing energies differed by up to 1.3 meV per atom, which here would be 0.12 eV in the interaction parameter.", "The cell holds a single N atom, so it shows an isolated impurity and no clusters.", "The distances are means over each shared site's 4 nearest atoms.", "The formation energy is relative to α-Ga, rhombohedral Sb and N₂ molecules."], "structure": {"cell": {"a": 6.067}, "sites": [["Ga", "4a", 0, 0, 0], [{"Sb": 0.978, "N": 0.022}, "4c", 0.25, 0.25, 0.25]], "relaxed_in": "r²SCAN+rVV10", "starting_structure": "one between the relaxed GaSb and GaN, both begun in the structure of GaSb, which is a calculated one from the Materials Project"}, "values": {"band_gap_eV": 0.5, "band_gap_with_spin_orbit_eV": 0.3, "gap_type": "direct", "valence_top_at": "Γ", "conduction_bottom_at": "Γ", "gaps_to_the_conduction_edge_at_other_points_eV": {"L": 0.89}, "bowing_at_this_x_eV": 19.55, "bowing_with_spin_orbit_eV": 19.03, "end_members_gaps_in_this_structure_eV": {"GaSb": 0.88, "GaN": 3.05}, "mixing_energy_meV_per_atom": 26.2, "interaction_parameter_eV_per_shared_site": 2.409, "formation_energy_eV_per_atom": -0.191, "density_g_per_cm3": 5.63, "volume_Å3_per_atom": 27.91, "volume_above_vegards_law_percent": 0.0, "mean_nearest_neighbour_distances_Å": {"Ga–Sb": 2.64, "Ga–N": 2.06}}, "ground_state": {"method": "r²SCAN+rVV10", "program": "dft", "energy_above_hull_meV_per_atom": 26}, "notes_on_the_results": {"notes": ["The gap with spin–orbit coupling is HSE06's, less the 0.20 eV that the coupling takes from r²SCAN+rVV10's gap in this cell.", "The structure is the supercell's average, in GaSb's symmetry, and the atoms lie up to 0.57 Å from its sites. A learned potential took the relaxation's first steps, and DFT finished it."]}, "run_times": {"this_property": ["r²SCAN+rVV10 single point, 3 runs (2 atoms): from 3 s (6×6×6 k-mesh, spin-polarised) to 5 s (9×9×9 k-mesh) on 4 vCPUs, summing to 11 s.", "r²SCAN+rVV10 relaxation (2 atoms, 7×7×7 k-mesh, 4 steps): 5 s on 4 vCPUs (Intel Xeon 6975P-C).", "r²SCAN+rVV10 single point with band energies, 2 runs (2 atoms, 7×7×7 k-mesh): 3 s (bands at 9 k-points) and 4 s (bands at 83 k-points) on 4 vCPUs.", "r²SCAN+rVV10+SOC single point with band energies, 2 runs (2 atoms, 6×6×6 k-mesh): 4 s (with a search for the band edges over many further k-points) and 5 s (bands at 8 k-points) on 4 vCPUs.", "The learned potential PET-MAD, first guess at the structure, which DFT may not use (2 atoms): 14 s on 4 vCPUs (AMD EPYC).", "r²SCAN+rVV10 single point, 4 runs (2 atoms): from 3 s (7×7×7 k-mesh, spin-polarised) to 5 s (360 k-points) on 4 vCPUs (AMD EPYC), summing to 15 s.", "r²SCAN+rVV10 relaxation (2 atoms, 7×7×7 k-mesh, 5 steps): 4 s on 4 vCPUs (AMD EPYC).", "r²SCAN+rVV10 relaxation (90 atoms, 2×2×2 k-mesh, 4 steps): 3.5 min on 16 vCPUs (Intel Xeon).", "r²SCAN+rVV10 single point with band energies, 4 runs (2 atoms): from 3 s (7×7×7 k-mesh, bands at 96 k-points) to 3 s (45 k-points, bands at 4 k-points) on 4 vCPUs (AMD EPYC), summing to 12 s.", "r²SCAN+rVV10 single point with band energies (90 atoms, 1 k-point, bands at 9 k-points): 40 s on 16 vCPUs (AMD EPYC).", "The learned potential PET-MAD, relaxations of the shaken end members, with the choice of their supercell (90 atoms): 44 s on 4 vCPUs (Intel Xeon).", "HSE06 single point with band energies, 4 runs (2 atoms, bands at 4 k-points): from 5 s to 11 s (both of those: 7×7×7 k-mesh) on 16 vCPUs, summing to 28 s.", "icet and the learned potential PET-MAD, search for a special quasirandom structure, and its relaxation to start DFT from (90 atoms): 34 s on 4 vCPUs (Intel Xeon).", "r²SCAN+rVV10+SOC single point with band energies, 2 runs (2 atoms, 45 k-points, bands at 4 k-points): 3 to 4 s each on 4 vCPUs (AMD EPYC).", "r²SCAN+rVV10+SOC single point with band energies (90 atoms, 1 k-point, bands at 1 k-point): 3.0 min on 16 vCPUs (Intel Xeon).", "HSE06 single point with unfolded bands (90 atoms, 1 k-point, bands at 3 k-points): 24 min on 32 vCPUs (AMD EPYC).", "Together these used 15 vCPU-hours.", "Of these, the runs added for a random alloy's supercell (methods run: r²SCAN+rVV10, a learned potential, HSE06, r²SCAN+rVV10+SOC) used 15 vCPU-hours.", "A calculation may also rest on runs that weren't added for it.", "Its runs, timed or not, include those on its pure end members."]}}